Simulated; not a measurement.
{"formula": "C12H10CdN2O4", "space_group": "I4_122", "property": "Raman spectrum", "method": {"name": "harmonic modes at Γ, from force constants by displacements in r²SCAN+rVV10, and Born charges and Raman tensors by perturbation theory in r²SCAN, with Placzek's formula for a powder's areas at 532 nm and 300 K, off resonance", "program": "The DFT code, with our own scripts for the modes, their symmetries and their areas", "known_error": "In our tests on 40 insulators, half of 110 measured Raman lines were met within 1.4%, and nine in ten within 7%; the line of largest area was the one that is measured strongest in 8 of 10 crystals (whose spectra we took from memory), and no efficiency was set against a measured one."}, "notes": ["Strongest means of largest area. Widths aren't calculated, and a narrow line may stand taller.", "Only a few kinds of bond are examined in naming a mode's motion, so it may also stretch others.", "Polar modes are given at their transverse frequencies, with only the Raman area that is scattered within about 15 cm⁻¹ of those. Their longitudinal and oblique waves scatter at other frequencies, and are left out of the lines, the total and the shares.", "Stability away from Γ wasn't calculated.", "The remaining notes are on the crystal's structure and ground state.", "The gap in r²SCAN+rVV10 is typically 20 to 30% too narrow, by our tests."], "caution": "Some of these results are doubtful; see the notes after them.", "values": {"lines_allowed_by_symmetry": 105, "strongest_line_cm-1": 122, "strongest_line_percent_of_area": 14, "strongest_line_efficiency_1e-9_per_cm_per_sr": 200, "total_efficiency_1e-9_per_cm_per_sr": 1400, "lines": [{"frequency_cm-1": 36, "symmetry": "E", "area_percent_of_strongest": null, "kinetic_energy_and_motion": "C 63%, H 16%"}, {"frequency_cm-1": 39, "symmetry": "E", "area_percent_of_strongest": null, "kinetic_energy_and_motion": "C 66%; turns C₁₀H₈N₂ groups"}, {"frequency_cm-1": 70, "symmetry": "E", "area_percent_of_strongest": 67, "kinetic_energy_and_motion": "O 71%, C 22%; shifts HCO₂ groups"}, {"frequency_cm-1": 72, "symmetry": "B2", "area_percent_of_strongest": "<1", "kinetic_energy_and_motion": "C 72%, H 21%; bends C₁₀H₈N₂ groups"}, {"frequency_cm-1": 72, "symmetry": "B1", "area_percent_of_strongest": "<1", "kinetic_energy_and_motion": "Cd 50%, O 39%"}, {"frequency_cm-1": 79, "symmetry": "E", "area_percent_of_strongest": 8, "kinetic_energy_and_motion": "C 42%, O 22%, N 18%"}, {"frequency_cm-1": 86, "symmetry": "B1", "area_percent_of_strongest": "<1", "kinetic_energy_and_motion": "C 86%; shifts C₁₀H₈N₂ groups"}, {"frequency_cm-1": 93, "symmetry": "E", "area_percent_of_strongest": 1, "kinetic_energy_and_motion": "C 42%, Cd 38%"}, {"frequency_cm-1": 101, "symmetry": "B2", "area_percent_of_strongest": 3, "kinetic_energy_and_motion": "O 60%, C 35%; shifts HCO₂ groups"}, {"frequency_cm-1": 111, "symmetry": "B1", "area_percent_of_strongest": 18, "kinetic_energy_and_motion": "O 61%, C 25%"}, {"frequency_cm-1": 122, "symmetry": "A1", "area_percent_of_strongest": 100, "kinetic_energy_and_motion": "C 77%, H 19%; bends C₁₀H₈N₂ groups"}, {"frequency_cm-1": 132, "symmetry": "E", "area_percent_of_strongest": 7, "kinetic_energy_and_motion": "O 60%, C 25%"}, {"frequency_cm-1": 144, "symmetry": "B1", "area_percent_of_strongest": "<1", "kinetic_energy_and_motion": "C 56%, N 27%; turns C₁₀H₈N₂ groups"}, {"frequency_cm-1": 148, "symmetry": "E", "area_percent_of_strongest": 28, "kinetic_energy_and_motion": "O 50%, C 26%; turns HCO₂ groups"}, {"frequency_cm-1": 159, "symmetry": "E", "area_percent_of_strongest": 3, "kinetic_energy_and_motion": "O 55%, C 23%, Cd 18%; shifts HCO₂ groups"}, {"frequency_cm-1": 162, "symmetry": "A1", "area_percent_of_strongest": 7, "kinetic_energy_and_motion": "O 73%, C 24%; shifts HCO₂ groups"}, {"frequency_cm-1": 169, "symmetry": "B2", "area_percent_of_strongest": 3, "kinetic_energy_and_motion": "O 66%, C 17%, H 16%; turns HCO₂ groups"}, {"frequency_cm-1": 170, "symmetry": "B1", "area_percent_of_strongest": 3, "kinetic_energy_and_motion": "Cd 31%, C 25%, O 21%"}, {"frequency_cm-1": 175, "symmetry": "A1", "area_percent_of_strongest": 24, "kinetic_energy_and_motion": "O 91%; turns HCO₂ groups"}, {"frequency_cm-1": 189, "symmetry": "E", "area_percent_of_strongest": 1, "kinetic_energy_and_motion": "C 44%, Cd 38%"}, {"frequency_cm-1": 191, "symmetry": "E", "area_percent_of_strongest": 2, "kinetic_energy_and_motion": "C 48%, N 21%, Cd 17%; bends C₁₀H₈N₂ groups"}, {"frequency_cm-1": 192, "symmetry": "B1", "area_percent_of_strongest": 3, "kinetic_energy_and_motion": "O 42%, C 32%; shifts HCO₂ groups"}, {"frequency_cm-1": 232, "symmetry": "B2", "area_percent_of_strongest": 5, "kinetic_energy_and_motion": "C 46%, O 33%, H 21%; shifts HCO₂ groups"}, {"frequency_cm-1": 239, "symmetry": "E", "area_percent_of_strongest": 12, "kinetic_energy_and_motion": "O 40%, C 39%; shifts HCO₂ groups"}, {"frequency_cm-1": 261, "symmetry": "E", "area_percent_of_strongest": 1, "kinetic_energy_and_motion": "O 75%; turns HCO₂ groups"}, {"frequency_cm-1": 288, "symmetry": "B2", "area_percent_of_strongest": 8, "kinetic_energy_and_motion": "O 84%; turns HCO₂ groups"}, {"frequency_cm-1": 288, "symmetry": "E", "area_percent_of_strongest": 2, "kinetic_energy_and_motion": "C 60%, N 28%; bends C₁₀H₈N₂ groups"}, {"frequency_cm-1": 359, "symmetry": "A1", "area_percent_of_strongest": "<1", "kinetic_energy_and_motion": "C 66%, N 27%; bends C₁₀H₈N₂ groups"}, {"frequency_cm-1": 363, "symmetry": "B2", "area_percent_of_strongest": "<1", "kinetic_energy_and_motion": "C 62%, N 25%; bends C₁₀H₈N₂ groups"}, {"frequency_cm-1": 386, "symmetry": "B1", "area_percent_of_strongest": "<1", "kinetic_energy_and_motion": "C 68%, N 19%; bends C₁₀H₈N₂ groups"}, {"frequency_cm-1": 390, "symmetry": "E", "area_percent_of_strongest": "<1", "kinetic_energy_and_motion": "C 69%, H 31%; bends C₁₀H₈N₂ groups"}, {"frequency_cm-1": 394, "symmetry": "B2", "area_percent_of_strongest": 7, "kinetic_energy_and_motion": "C 69%, H 31%; bends C₁₀H₈N₂ groups"}, {"frequency_cm-1": 398, "symmetry": "A1", "area_percent_of_strongest": 8, "kinetic_energy_and_motion": "C 70%, H 30%; bends C₁₀H₈N₂ groups"}, {"frequency_cm-1": 533, "symmetry": "B1", "area_percent_of_strongest": "<1", "kinetic_energy_and_motion": "C 67%, H 17%, N 16%; bends C₁₀H₈N₂ groups"}, {"frequency_cm-1": 578, "symmetry": "E", "area_percent_of_strongest": 1, "kinetic_energy_and_motion": "C 52%, H 28%, N 20%; bends C₁₀H₈N₂ groups"}, {"frequency_cm-1": 644, "symmetry": "E", "area_percent_of_strongest": "<1", "kinetic_energy_and_motion": "C 67%, N 28%; bends C₁₀H₈N₂ groups"}, {"frequency_cm-1": 667, "symmetry": "B1", "area_percent_of_strongest": 7, "kinetic_energy_and_motion": "C 90%; bends C₁₀H₈N₂ groups"}, {"frequency_cm-1": 683, "symmetry": "E", "area_percent_of_strongest": "<1", "kinetic_energy_and_motion": "C 89%; bends C₁₀H₈N₂ groups"}, {"frequency_cm-1": 759, "symmetry": "B1", "area_percent_of_strongest": "<1", "kinetic_energy_and_motion": "C 66%, N 18%; bends C₁₀H₈N₂ groups"}, {"frequency_cm-1": 775, "symmetry": "E", "area_percent_of_strongest": "<1", "kinetic_energy_and_motion": "C 43%, O 36%"}, {"frequency_cm-1": 776, "symmetry": "B1", "area_percent_of_strongest": "<1", "kinetic_energy_and_motion": "O 73%, C 24%; bends HCO₂ groups"}, {"frequency_cm-1": 776, "symmetry": "A1", "area_percent_of_strongest": 6, "kinetic_energy_and_motion": "O 70%, C 27%; bends HCO₂ groups"}, {"frequency_cm-1": 780, "symmetry": "E", "area_percent_of_strongest": "<1", "kinetic_energy_and_motion": "C 43%, O 39%"}, {"frequency_cm-1": 787, "symmetry": "B2", "area_percent_of_strongest": "<1", "kinetic_energy_and_motion": "C 74%, N 17%"}, {"frequency_cm-1": 789, "symmetry": "A1", "area_percent_of_strongest": 9, "kinetic_energy_and_motion": "C 70%, N 16%"}, {"frequency_cm-1": 863, "symmetry": "B1", "area_percent_of_strongest": "<1", "kinetic_energy_and_motion": "H 78%, C 19%; bends C₁₀H₈N₂ groups"}, {"frequency_cm-1": 880, "symmetry": "E", "area_percent_of_strongest": 2, "kinetic_energy_and_motion": "H 60%, C 39%; bends C₁₀H₈N₂ groups"}, {"frequency_cm-1": 912, "symmetry": "E", "area_percent_of_strongest": "<1", "kinetic_energy_and_motion": "H 78%, C 22%; bends C₁₀H₈N₂ groups"}, {"frequency_cm-1": 925, "symmetry": "B2", "area_percent_of_strongest": 3, "kinetic_energy_and_motion": "H 80%, C 20%; bends C₁₀H₈N₂ groups"}, {"frequency_cm-1": 934, "symmetry": "A1", "area_percent_of_strongest": 5, "kinetic_energy_and_motion": "H 80%, C 20%; bends C₁₀H₈N₂ groups"}, {"frequency_cm-1": 1006, "symmetry": "B1", "area_percent_of_strongest": "<1", "kinetic_energy_and_motion": "H 78%, C 22%; bends C₁₀H₈N₂ groups"}, {"frequency_cm-1": 1013, "symmetry": "E", "area_percent_of_strongest": "<1", "kinetic_energy_and_motion": "H 73%, C 27%; bends C₁₀H₈N₂ groups"}, {"frequency_cm-1": 1014, "symmetry": "B2", "area_percent_of_strongest": "<1", "kinetic_energy_and_motion": "H 65%, C 33%; bends C₁₀H₈N₂ groups"}, {"frequency_cm-1": 1018, "symmetry": "A1", "area_percent_of_strongest": 4, "kinetic_energy_and_motion": "H 68%, C 32%; bends C₁₀H₈N₂ groups"}, {"frequency_cm-1": 1020, "symmetry": "E", "area_percent_of_strongest": "<1", "kinetic_energy_and_motion": "H 66%, C 31%; bends C₁₀H₈N₂ groups"}, {"frequency_cm-1": 1028, "symmetry": "E", "area_percent_of_strongest": 1, "kinetic_energy_and_motion": "C 57%, N 32%"}, {"frequency_cm-1": 1032, "symmetry": "B2", "area_percent_of_strongest": 4, "kinetic_energy_and_motion": "C 53%, N 37%"}, {"frequency_cm-1": 1032, "symmetry": "A1", "area_percent_of_strongest": 33, "kinetic_energy_and_motion": "C 54%, N 38%"}, {"frequency_cm-1": 1061, "symmetry": "E", "area_percent_of_strongest": "<1", "kinetic_energy_and_motion": "C 68%, H 26%"}, {"frequency_cm-1": 1064, "symmetry": "B2", "area_percent_of_strongest": "<1", "kinetic_energy_and_motion": "H 56%, C 38%; bends HCO₂ groups"}, {"frequency_cm-1": 1065, "symmetry": "E", "area_percent_of_strongest": 2, "kinetic_energy_and_motion": "C 53%, H 41%; bends HCO₂ groups"}, {"frequency_cm-1": 1107, "symmetry": "B2", "area_percent_of_strongest": "<1", "kinetic_energy_and_motion": "C 52%, H 40%"}, {"frequency_cm-1": 1108, "symmetry": "A1", "area_percent_of_strongest": 4, "kinetic_energy_and_motion": "C 52%, H 41%"}, {"frequency_cm-1": 1111, "symmetry": "E", "area_percent_of_strongest": "<1", "kinetic_energy_and_motion": "H 50%, C 41%"}, {"frequency_cm-1": 1134, "symmetry": "E", "area_percent_of_strongest": "<1", "kinetic_energy_and_motion": "H 55%, C 37%"}, {"frequency_cm-1": 1137, "symmetry": "B1", "area_percent_of_strongest": "<1", "kinetic_energy_and_motion": "H 64%, C 29%; bends C₁₀H₈N₂ groups"}, {"frequency_cm-1": 1245, "symmetry": "E", "area_percent_of_strongest": "<1", "kinetic_energy_and_motion": "H 81%, C 19%; bends C₁₀H₈N₂ groups"}, {"frequency_cm-1": 1269, "symmetry": "B2", "area_percent_of_strongest": "<1", "kinetic_energy_and_motion": "H 76%, C 24%; bends C₁₀H₈N₂ groups"}, {"frequency_cm-1": 1272, "symmetry": "A1", "area_percent_of_strongest": 12, "kinetic_energy_and_motion": "H 76%, C 24%; bends C₁₀H₈N₂ groups"}, {"frequency_cm-1": 1299, "symmetry": "E", "area_percent_of_strongest": "<1", "kinetic_energy_and_motion": "C 68%, N 17%, H 15%"}, {"frequency_cm-1": 1319, "symmetry": "B1", "area_percent_of_strongest": 5, "kinetic_energy_and_motion": "C 71%, N 28%; stretches C–N antisymmetrically"}, {"frequency_cm-1": 1330, "symmetry": "A1", "area_percent_of_strongest": 71, "kinetic_energy_and_motion": "C 74%, H 26%; stretches C–C"}, {"frequency_cm-1": 1330, "symmetry": "B2", "area_percent_of_strongest": 23, "kinetic_energy_and_motion": "C 74%, H 26%; stretches C–C"}, {"frequency_cm-1": 1365, "symmetry": "E", "area_percent_of_strongest": 1, "kinetic_energy_and_motion": "H 65%, C 18%, N 16%; bends C₁₀H₈N₂ groups"}, {"frequency_cm-1": 1375, "symmetry": "B1", "area_percent_of_strongest": 1, "kinetic_energy_and_motion": "O 54%, C 40%; stretches C–O symmetrically"}, {"frequency_cm-1": 1379, "symmetry": "A1", "area_percent_of_strongest": 8, "kinetic_energy_and_motion": "O 56%, C 41%; stretches C–O symmetrically"}, {"frequency_cm-1": 1379, "symmetry": "E", "area_percent_of_strongest": 3, "kinetic_energy_and_motion": "O 56%, C 41%; stretches C–O symmetrically"}, {"frequency_cm-1": 1385, "symmetry": "B1", "area_percent_of_strongest": 1, "kinetic_energy_and_motion": "H 72%, C 23%; bends C₁₀H₈N₂ groups"}, {"frequency_cm-1": 1418, "symmetry": "E", "area_percent_of_strongest": 3, "kinetic_energy_and_motion": "H 84%; bends HCO₂ groups"}, {"frequency_cm-1": 1426, "symmetry": "B2", "area_percent_of_strongest": "<1", "kinetic_energy_and_motion": "H 90%; bends HCO₂ groups"}, {"frequency_cm-1": 1446, "symmetry": "E", "area_percent_of_strongest": "<1", "kinetic_energy_and_motion": "C 50%, H 46%"}, {"frequency_cm-1": 1471, "symmetry": "B1", "area_percent_of_strongest": 1, "kinetic_energy_and_motion": "C 46%, H 43%"}, {"frequency_cm-1": 1519, "symmetry": "E", "area_percent_of_strongest": "<1", "kinetic_energy_and_motion": "H 48%, C 47%"}, {"frequency_cm-1": 1547, "symmetry": "A1", "area_percent_of_strongest": 15, "kinetic_energy_and_motion": "C 54%, H 40%"}, {"frequency_cm-1": 1547, "symmetry": "B2", "area_percent_of_strongest": 3, "kinetic_energy_and_motion": "C 54%, H 40%"}, {"frequency_cm-1": 1564, "symmetry": "E", "area_percent_of_strongest": "<1", "kinetic_energy_and_motion": "C 73%, N 17%"}, {"frequency_cm-1": 1594, "symmetry": "B1", "area_percent_of_strongest": "<1", "kinetic_energy_and_motion": "C 81%; stretches C–C"}, {"frequency_cm-1": 1604, "symmetry": "E", "area_percent_of_strongest": "<1", "kinetic_energy_and_motion": "C 69%, O 21%; stretches C–O antisymmetrically"}, {"frequency_cm-1": 1638, "symmetry": "E", "area_percent_of_strongest": 1, "kinetic_energy_and_motion": "C 83%; stretches C–C antisymmetrically"}, {"frequency_cm-1": 1646, "symmetry": "A1", "area_percent_of_strongest": 31, "kinetic_energy_and_motion": "C 83%; stretches C–C antisymmetrically"}, {"frequency_cm-1": 1646, "symmetry": "B2", "area_percent_of_strongest": 55, "kinetic_energy_and_motion": "C 82%; stretches C–C antisymmetrically"}, {"frequency_cm-1": 1662, "symmetry": "B2", "area_percent_of_strongest": 4, "kinetic_energy_and_motion": "C 71%, O 25%; stretches C–O antisymmetrically"}, {"frequency_cm-1": 2927, "symmetry": "B1", "area_percent_of_strongest": 9, "kinetic_energy_and_motion": "H 93%; stretches C–H"}, {"frequency_cm-1": 2927, "symmetry": "A1", "area_percent_of_strongest": 13, "kinetic_energy_and_motion": "H 93%; stretches C–H"}, {"frequency_cm-1": 2927, "symmetry": "E", "area_percent_of_strongest": "<1", "kinetic_energy_and_motion": "H 93%; stretches C–H"}, {"frequency_cm-1": 3134, "symmetry": "E", "area_percent_of_strongest": 5, "kinetic_energy_and_motion": "H 91%; stretches C–H"}, {"frequency_cm-1": 3136, "symmetry": "B2", "area_percent_of_strongest": 3, "kinetic_energy_and_motion": "H 91%; stretches C–H"}, {"frequency_cm-1": 3137, "symmetry": "B1", "area_percent_of_strongest": 8, "kinetic_energy_and_motion": "H 92%; stretches C–H"}, {"frequency_cm-1": 3138, "symmetry": "E", "area_percent_of_strongest": "<1", "kinetic_energy_and_motion": "H 92%; stretches C–H"}, {"frequency_cm-1": 3139, "symmetry": "A1", "area_percent_of_strongest": 12, "kinetic_energy_and_motion": "H 91%; stretches C–H"}, {"frequency_cm-1": 3176, "symmetry": "E", "area_percent_of_strongest": 1, "kinetic_energy_and_motion": "H 92%; stretches C–H"}, {"frequency_cm-1": 3178, "symmetry": "B1", "area_percent_of_strongest": 5, "kinetic_energy_and_motion": "H 92%; stretches C–H"}, {"frequency_cm-1": 3178, "symmetry": "E", "area_percent_of_strongest": 2, "kinetic_energy_and_motion": "H 91%; stretches C–H"}, {"frequency_cm-1": 3180, "symmetry": "B2", "area_percent_of_strongest": 1, "kinetic_energy_and_motion": "H 91%; stretches C–H"}, {"frequency_cm-1": 3180, "symmetry": "A1", "area_percent_of_strongest": 28, "kinetic_energy_and_motion": "H 91%; stretches C–H"}], "optical_modes_by_where_symmetry_allows_them": {"Raman": "19A1 + 22B1 + 21B2", "infrared": "23A2", "Raman and infrared": "43E"}, "mean_electronic_permittivity": 2.86}, "structure": {"cell": {"a": 8.242, "c": 17.449}, "sites": [["N", "8d", 0.199, 0.199, 0], ["H", "8f", 0.0429, 0.25, 0.125], ["H", "16g", 0.0438, 0.133, 0.2964], ["H", "16g", 0.0927, 0.7521, 0.7049], ["Cd", "4a", 0, 0, 0], ["C", "8d", 0.437, 0.437, 0], ["C", "8f", 0.9086, 0.25, 0.125], ["C", "16g", 0.0277, 0.2203, 0.5246], ["C", "16g", 0.1511, 0.166, 0.725], ["O", "16g", 0.1415, 0.6612, 0.3367]], "relaxed_in": "r²SCAN+rVV10", "starting_structure": "a measured one from the Crystallography Open Database"}, "ground_state": {"method": "r²SCAN+rVV10", "program": "dft", "energy_above_hull_meV_per_atom": 193, "magnetic_order": "none"}, "notes_on_the_results": {"notes": ["Its lines under 50 cm⁻¹ aren't counted among the strongest, in the shares or in the efficiencies. They lie close to the laser's own line, and their areas go nearly as the inverse square of an unsure frequency. As calculated, and in percent of the strongest line above 50 cm⁻¹, those areas are 200 at 36 and 85 at 39 cm⁻¹.", "The line at 1330 cm⁻¹ is 71% as strong as the strongest, so the calculation's error could make them change places.", "For the three strongest lines above 50 cm⁻¹, the sites with at least 15% of the kinetic energy are: C4 (40%) and C3 (37%) in the A1 line at 122 cm⁻¹; C1 (57%) in the A1 line at 1330 cm⁻¹; O (71%) in the E line at 70 cm⁻¹. An element's sites are numbered in the structure's order.", "With a least direct gap of only 2.91 eV in r²SCAN+rVV10, the Raman strengths are rough, and in our test a gap of 1.2 eV gave ZnO the wrong strongest line. They grow fast as a gap narrows, so any error in the gap shows in them, and a laser of 2.33 eV that is near the real gap, or above it, gives other strengths, by resonance.", "The polar mode at 36 cm⁻¹ is so soft that a small error in the forces would move it far."]}, "run_times": {"this_property": ["r²SCAN+rVV10 finite-difference Γ-point phonons with their ground state (58 atoms, 32 k-points): 16 min on 16 vCPUs (Intel Xeon).", "r²SCAN DFPT permittivity and Born charges with their ground state (58 atoms, 32 k-points, further k-points of its own for the field's response): 36 s on 16 vCPUs (Intel Xeon).", "r²SCAN DFPT Raman tensors and χ⁽²⁾ with their ground state (58 atoms, 3×3×3 k-mesh, further k-points of its own for the field's response): 2.6 min on 16 vCPUs (Intel Xeon).", "Together these used 5.0 vCPU-hours."]}}